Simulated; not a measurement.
{"formula": "Ti3Cu2Zn3", "space_group": "Immm", "property": "relaxed structure and formation energy", "method": {"name": "r²SCAN", "program": "dft", "known_error": "On alloys and other crystals with few anions or none in our tests, it missed measured formation enthalpies by 0.05 eV per atom and volumes by 1.5% on average. Its competing phases and elements may have used any of our builds. Put on one zero, their energies agreed within 0.13 meV per atom in nine of ten, but about one magnetic run in fifty ended in another state."}, "notes": ["A learned potential took the relaxation's first steps, and DFT finished it. No distortion of lower symmetry was looked for, except any that an order of spins or orbitals brings, so the crystal may be unstable against one.", "The hull is built from a list of measured and predicted phases of these elements, in the same method. Most of those were relaxed by a learned potential and then loosely by DFT, which in a few left the potential's cell as it was.", "In our tests the cohesive energies of 22 transition metals missed by 0.4 eV per atom on average, and a compound carries its elements' errors in proportion.", "The states at the Fermi level are averaged over about 0.1 eV.", "A label such as Ti1 counts that element's sites, in the structure's order.", "The formation energy is relative to ω-Ti (lower in r²SCAN than its usual form), fcc Cu and hcp Zn.", "Our list of phases has no other structure of this formula, so none was compared.", "r²SCAN can give a metal moments that are too large, or that the real one lacks, and can choose the wrong order."], "structure": {"cell": {"a": 3.908, "b": 4.016, "c": 14.586}, "sites": [["Ti", "2a", 0, 0, 0], ["Ti", "4j", 0.5, 0, 0.3661], ["Cu", "4i", 0, 0, 0.2471], ["Zn", "2c", 0.5, 0.5, 0], ["Zn", "4j", 0.5, 0, 0.1385]], "relaxed_in": "r²SCAN", "before_relaxation": {"source": "a calculated one from the Alexandria database", "space_group": "Immm", "cell": {"a": 3.913, "b": 4.025, "c": 14.888}, "sites": [["Ti", "2a", 0, 0, 0], ["Ti", "4j", 0.5, 0, 0.3662], ["Cu", "4i", 0, 0, 0.2473], ["Zn", "2c", 0.5, 0.5, 0], ["Zn", "4j", 0.5, 0, 0.1361]]}}, "values": {"formation_energy_eV_per_atom": -0.193, "energy_above_hull_meV_per_atom": 34, "cohesive_energy_eV_per_atom": 3.47, "band_gap_eV": 0.0, "states_at_fermi_level_per_eV_per_atom": 0.55, "unenhanced_sommerfeld_coefficient_mJ_per_K2_per_mol_of_atoms": 1.3, "density_g_per_cm3": 6.77, "volume_Å3_per_atom": 14.31, "magnetic_order": "antiferromagnetic", "kind_of_order_is_decided_in_this_method": true, "net_moment_μB_per_formula_unit": 0.0, "dimensions_of_bonding": 3, "is_polar": false, "nearest_neighbours_Å": {"Cu–Zn": 2.52, "Ti–Cu": 2.6, "Ti–Zn": 2.76, "Ti–Ti": 2.8}, "neighbours": {"Ti1": "4 Ti at 2.80 Å and 8 Zn (4 at 2.80 and 4 at 2.81 Å) [cuboctahedron]", "Ti2": "4 Cu (2 at 2.60 and 2 at 2.61 Å), 6 Zn (2 at 2.76 and 4 at 2.80 Å) and 2 Ti at 2.80 Å [cuboctahedron]", "Cu": "4 Zn (2 at 2.52 and 2 at 2.61 Å), 4 Ti (2 at 2.60 and 2 at 2.61 Å) and 4 Cu at 2.80 Å [cuboctahedron]", "Zn1": "8 Ti (4 at 2.76 and 4 at 2.80 Å) and 4 Zn at 2.85 Å [cuboctahedron]", "Zn2": "4 Cu (2 at 2.52 and 2 at 2.61 Å), 6 Ti (4 at 2.80 and 2 at 2.81 Å) and 2 Zn at 2.85 Å [cuboctahedron]"}, "lowest_mixture_of_other_formulas": [{"formula": "TiZn", "space_group": "P4/mmm", "share_of_atoms": 0.5, "formation_energy_eV_per_atom": -0.263, "structure_is_by_analogy": true}, {"formula": "TiCu2Zn", "space_group": "Fm-3m", "share_of_atoms": 0.5, "formation_energy_eV_per_atom": -0.19, "structure_is_from": "the Materials Project"}], "energy_above_that_mixture_meV_per_atom": 34}, "run_times": {"relaxation_and_ground_state": ["The learned potential PET-MAD, first guess at the structure, which DFT may not use (8 atoms): 11 s on 4 vCPUs (AMD EPYC).", "r²SCAN single point, 8 runs (8 atoms): from 10 s (72 k-points, spin-polarised) to 69 s (392 k-points, spin-polarised, light settings) on 4 vCPUs (AMD EPYC), summing to 3.4 min.", "r²SCAN single point, 10 runs (spin-polarised): from 15 s (8 atoms, 800 k-points) to 35 s (16 atoms, 200 k-points, light settings) on 16 vCPUs (AMD EPYC), summing to 4.0 min.", "r²SCAN relaxation, 2 runs (spin-polarised): 14 s (8 atoms, 336 k-points, 5 steps) and 43 s (16 atoms, 400 k-points, 4 steps) on 16 vCPUs (AMD EPYC).", "r²SCAN single point with band energies (16 atoms, 400 k-points, bands at 282 k-points, spin-polarised): 63 s on 16 vCPUs (AMD EPYC).", "Together these used 1.9 vCPU-hours."]}}